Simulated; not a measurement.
{"formula": "C2H10As2N2O4", "space_group": "C2/c", "property": "point defect", "of": {"defect": "N vacancy"}, "method": {"name": "r²SCAN+rVV10 supercell at one k-point, searched from several starting structures in PBEsol, corrected for its size, and set against HSE06's band edges", "program": "VASP 6.6.1, with our DFT code for the band edges and the permittivity, and pydefect 0.10.1 for the correction", "known_error": "Seven anion vacancies' levels were 0.6 eV from measured ones on average; formation energies were 0.5 eV off for Schottky and Frenkel pairs, nearly all in halides, and a like calculation of neutral oxygen vacancies was 0.8 eV off."}, "notes": ["Charges from +3 to −1 were calculated, in a supercell of 120 atoms whose images lie 11.3 Å apart. There, at one mean-value k-point, away from Γ, VASP relaxed 15 defect structures with PBEsol, and then, with r²SCAN+rVV10, the best at each charge that the defect held. A relaxation stops, often at its first step in the second functional, once it is predicted to gain under 4 meV more in the first or 8 meV in the second, and that gain is counted. One that runs out of steps may have up to 50 meV left. The size correction (after Kumagai and Oba) uses a static permittivity of 4.5 to 7.3 by axis.", "Only the nearest neighbours are listed, so longer bonds may be left out.", "The remaining notes are on the crystal's structure and ground state.", "The gap in r²SCAN+rVV10 is typically 20 to 30% too narrow, by our tests."], "caution": "Some of these results are doubtful; see the notes after them.", "structure": {"cell": {"a": 17.807, "b": 4.656, "c": 12.819, "beta": 133.5}, "sites": [["C", "8f", 0.0412, 0.0017, 0.2473], ["H", "8f", 0.034, 0.1871, 0.6904], ["H", "8f", 0.0343, 0.193, 0.1918], ["H", "8f", 0.1514, 0.1834, 0.451], ["H", "8f", 0.1517, 0.1881, 0.9489], ["H", "8f", 0.2048, 0.0024, 0.401], ["As", "8f", 0.1661, 0.4746, 0.1547], ["O", "8f", 0.1612, 0.4979, 0.5163], ["O", "8f", 0.2008, 0.0973, 0.1981], ["N", "8f", 0.1438, -0.0003, 0.3956]], "relaxed_in": "r²SCAN+rVV10", "starting_structure": "a measured one from the Crystallography Open Database"}, "values": {"stable_charges": null, "transition_levels": null, "formation_energy_with_fermi_level_at_valence_band_top_eV": null, "formation_energy_with_fermi_level_in_mid_gap_eV": null}, "ground_state": {"method": "r²SCAN+rVV10", "program": "our DFT code", "energy_above_hull_meV_per_atom": 93, "magnetic_order": "none"}, "notes_on_the_results": {"notes": ["The band edges are HSE06's, by our DFT code, 4.8 eV apart. Aligned by the mean electrostatic potential, HSE06's valence-band top lies 0.45 eV below r²SCAN+rVV10's, and its conduction-band bottom 0.44 eV above r²SCAN+rVV10's, whose gap is 3.87 eV with the supercell's settings. Unless it is said below, a deep level stays put while those edges move, so its depth changes by that edge's shift.", "The defect's levels aren't settled, since at a charge of +3 a run didn't finish or didn't settle.", "The study goes on without counting those runs of the defect, so none of the numbers below is settled. That leaves no calculated state at a charge of +3, though one there may be stable. It may lie far lower, so any formation energy below may be far too high, and any charge beyond those that were calculated is a guess. As the Fermi level rises through the gap, the defect's charge goes from +1 to −1. (+1/−1) lies 2.34 eV above the valence-band top and 2.43 eV below the conduction-band bottom. It takes more than one electron at once (negative U), and there the charge 0 lies 0.45 eV higher.", "At a charge of +1, one H atom nearby moves 1.1 Å away from the site, and then has 1 O at 0.98 Å, while one other H atom moves 0.8 Å towards the site, and 4 atoms have between them formed 1 H–O bond of 0.98 Å and 1 C–H bond of 1.10 Å. At a charge of −1, one H atom nearby moves 1.6 Å, and then has 1 H at 0.74 Å, while 2 other H atoms move 0.9 to 1.3 Å, and 4 atoms have between them formed 1 H–H bond of 0.74 Å and 1 C–H bond of 1.09 Å.", "Formation energy, not settled: 1.18 eV with the Fermi level in mid-gap (−1.11 eV at the valence-band top and −1.20 eV at the conduction-band bottom), with a chemical potential, counted from the element at 0 K, of −0.54 eV for N, in equilibrium with elemental C, solid (NH₄)₂CO₃·H₂O from OQMD, solid H₂O from the Materials Project and solid NH₃·H₂O. By these energies the crystal can't form from H₂, N₂ and O₂ at 1000 K and 1 bar (−0.71 eV for H, −1.03 eV for N and −1.10 eV for O), so, of the growths that its competing phases allow, the one that needs the least of those gases is taken, whether or not it is the best. Under the conditions that favour it least, it costs 0.08 eV more. Where the energy is below zero, the defect would form until it had moved the Fermi level. These energies put the crystal 93 meV per atom above its competing phases of other formulas, so it is taken as level with them, which narrows the chemical potentials' range or fixes them.", "At a charge of 0 the defect can capture a hole from the valence-band top, which frees 2.78 eV. Its luminescence isn't settled, since its levels aren't, so these numbers are only for information. The atoms then rearrange, by 9.6 amu^½ Å in mass-weighted distance, and give 1.90 eV to phonons, so the emission peaks at 0.89 eV. Of that relaxation, 0.24 eV is the correction for the cell's size, mostly for the ions' polarisation beyond it. The motion and its forces are only those within the cell. An atom moves by 1.5 Å or more, so that distance is too long if a like site lies nearer. By the forces that set off that motion, the phonons' mean energy is 61 meV, and so the Huang–Rhys factor is 31. That makes the band 0.80 eV wide at half its height in the cold, and 0.88 eV at 300 K. The two states' parabolas cross 0.10 eV up, which is the classical barrier to capture without light. Any error in HSE06's gap passes into these energies. This capture is at the level (+1/0), 2.78 eV above the valence-band top and 1.99 eV below the conduction-band bottom. That isn't among the levels above, since the state at a charge of 0 misses being stable by 0.45 eV where it comes nearest. In that state, with one unpaired electron and 63% of the atoms' spin on one As, one H atom nearby moves 1.8 Å away from the site, and then has 1 O at 0.99 Å, while 2 other H atoms move 1.0 to 1.1 Å, and 4 atoms have between them formed 1 H–O bond of 0.99 Å and 1 C–H bond of 1.09 Å.", "At a charge of +3 at least one starting structure didn't settle, or rearranged the whole cell, and is left out."]}, "run_times": {"this_property": ["Our DFT code, r²SCAN single point (40 atoms, 24 k-points): 20 s on 4 vCPUs (AMD EPYC).", "Our DFT code, r²SCAN single point (40 atoms, 120 k-points): 12 s on 16 vCPUs (AMD EPYC).", "Our DFT code, r²SCAN single point with band energies, 3 runs (40 atoms, 24 k-points): from 8 s (bands at 22 k-points) to 10 s (bands at 64 k-points) on 16 vCPUs (AMD EPYC), summing to 27 s.", "Our DFT code, HSE06 single point with band energies (40 atoms, 24 k-points, bands at 3 k-points): 2.0 min on 16 vCPUs (AMD EPYC).", "Our DFT code, r²SCAN single point with band energies (40 atoms, 60 k-points, bands at 4 k-points): 7 s on 16 vCPUs (AMD EPYC).", "Our DFT code, r²SCAN DFPT Γ-point phonons, permittivity and Born charges with their ground state (40 atoms, 24 k-points, further k-points of its own for the field's response): 40 s on 16 vCPUs (AMD EPYC).", "pydefect, finite-size charge corrections, 20 runs: 2 to 3 s each on 4 vCPUs (AMD EPYC), summing to 47 s.", "Its runs, timed or not, include those on the perfect crystal, and any on an element, but not those behind its hull of competing phases."]}}